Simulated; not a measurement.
{"formula": "C10H10N2NiS8", "space_group": "P2_1/c", "property": "refractive index and optical absorption", "method": {"name": "r²SCAN+rVV10 by independent particles, moved to HSE06's gap, without excitons, local fields, phonons or spin–orbit coupling", "program": "dft", "known_error": "In our tests on three crystals of molecules or rare-gas atoms the refractive index was 6 to 9% too high, partly because their relaxed cells are denser than the measured ones."}, "notes": ["The onsets rest on HSE06's gap, which is too narrow in such crystals, and leave out excitons, which lower a real edge and so take back much of that error, or reverse it. In our two tests, that gap lay 0.3 and 0.4 eV above the measured edge of absorption."], "caution": "Some of these results are doubtful; see the notes after them.", "values": {"refractive_index_at_long_wavelengths": 3.32, "electronic_permittivity": 11.7, "refractive_index_at_589_nm": 2.08, "refractive_index_at_589_nm_by_polarisation": {"along b": 1.88, "perpendicular to the ab plane": 1.91, "along a": 2.45}, "birefringence_at_long_wavelengths": 1.797, "birefringence_at_589_nm": 0.569, "abbe_number": null, "onset_of_direct_absorption_at_1_per_μm_eV": 0.62, "onset_above_band_gap_eV": 0.34, "onset_of_direct_absorption_at_10_per_μm_eV": 0.7, "direct_absorption_at_589_nm_per_μm": 3.5, "efficiency_of_an_ideal_solar_cell_0.5_μm_thick_by_direct_absorption_percent": 3.5}, "structure": {"cell": {"a": 7.271, "b": 21.245, "c": 5.621, "beta": 110.44}, "sites": [["N", "4e", 0.0618, 0.1268, 0.4237], ["H", "4e", 0.2572, 0.1529, 0.2518], ["H", "4e", 0.2647, 0.2359, 0.5728], ["H", "4e", 0.346, 0.0966, 0.4987], ["H", "4e", 0.3544, 0.1802, 0.8203], ["H", "4e", 0.5022, 0.2023, 0.6428], ["Ni", "2a", 0, 0, 0], ["C", "4e", 0.0185, 0.088, 0.5921], ["C", "4e", 0.0974, 0.654, 0.2564], ["C", "4e", 0.1819, 0.5832, 0.9519], ["C", "4e", 0.2639, 0.1405, 0.4428], ["C", "4e", 0.3516, 0.1931, 0.631], ["S", "4e", 0.0971, 0.7019, 0.486], ["S", "4e", 0.1846, 0.0482, 0.8343], ["S", "4e", 0.2654, 0.5376, 0.7656], ["S", "4e", 0.3121, 0.6291, 0.2091]], "relaxed_in": "r²SCAN+rVV10", "starting_structure": "a measured one from the Crystallography Open Database"}, "ground_state": {"method": "r²SCAN+rVV10", "program": "dft", "energy_above_hull_meV_per_atom": 190, "magnetic_order": "none"}, "notes_on_the_results": {"notes": ["Every transition is moved up by 0.17 eV, which makes the least direct gap 0.62 eV, as in HSE06. The band gap in HSE06 is 0.28 eV, and without phonons nothing is absorbed between the two.", "The transition across r²SCAN+rVV10's least direct gap, at Γ, is weak: its Kane energy 2|p|²/m is 0.50 eV, as a mean over polarisations. No transition at that point up to 3.0 eV higher has a mean Kane energy of 1 eV. But absorption is strong just above that gap, so the transition across the least direct gap doesn't describe the edge.", "Some polarisation reaches 1 per μm at 0.62 eV, and at 1.39 eV all of them do, a spread of 0.77 eV. The first polarisation lies along b and the last along b, 0° apart.", "Up to 8 eV, the mean ε₂, smoothed by 0.1 eV, has 5 peaks, of which the lowest in energy and the most prominent are 25 at 0.9 eV, 2.6 at 2.7 eV, 4.5 at 4.1 eV and 3.2 at 6.6 eV.", "Light of 589 nm lies above the direct gap, so the index there is the real part of a complex one, which we haven't tested and which can change fast with the wavelength. The mean index rises by 0.3260 from 656 to 486 nm, for an Abbe number of 3.3, which doesn't count, since the crystal absorbs at or near those wavelengths.", "The mean indices, the absorption, its onsets and the efficiency are from n and k averaged over the three principal polarisations, whose permittivities are the eigenvalues of the complex tensor. The electronic permittivity is the mean of those eigenvalues in the static limit, and so needn't be the mean index squared. At 589 nm the three polarisations have indices of 1.88, 1.92 and 2.44, and coefficients 4πk/λ of 0.23, 0.43 and 9.9 per μm. The onsets that are given for single polarisations are for linear ones, which needn't be these. Where the polarisations differ much, a real film or powder can be far from their mean, depending on its grains' size and orientation.", "Sunlight (AM1.5G) offers 69.0 mA/cm² above the band gap of 0.28 eV, of which a film 500 nm thick on a mirror, with no reflection at its front, absorbs 60.1 by direct transitions. With only the radiative loss of a perfect absorber with that gap, a film's efficiency would be 3.5%.", "At photon energies where a polarisation has a negative ε₁ and an ε₂ under 0.05, it reflects light and hardly absorbs it, so its k counts as zero in the absorption, the onsets and the efficiency.", "The remaining notes are on the crystal's structure and ground state.", "In r²SCAN+rVV10, a gap as narrow as this crystal's is often half the real one, or less."]}, "run_times": {"this_property": ["HSE06 single point with band energies, 4 runs (62 atoms, 12 k-points): from 58 s (bands at 6 k-points) to 1.8 min (bands at 5 k-points) on 32 vCPUs (Intel Xeon), summing to 5.3 min.", "HSE06 single point (62 atoms, 12 k-points): 32 s on 32 vCPUs (Intel Xeon).", "r²SCAN+rVV10 single point with independent-particle optics (62 atoms, 40 k-points, 313 bands, k·p interpolation between the k-points): 2.2 min on 16 vCPUs (AMD EPYC).", "r²SCAN+rVV10 single point with independent-particle optics (62 atoms, 40 k-points, 1 k-point for the optics, 80 empty bands): 47 s on 16 vCPUs (AMD EPYC).", "Together these used 3.9 vCPU-hours."]}}